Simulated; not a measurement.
{"formula": "AgS", "space_group": "Cmcm", "property": "electric field gradients and quadrupole couplings", "method": {"name": "r²SCAN", "program": "dft", "known_error": "In our tests on 74 crystals, 83 quadrupole couplings of various elements lay typically 10% from the measured ones, and within 25% four times in five, though small ones can be far off."}, "notes": ["The gradients are for atoms at rest. Vzz is the tensor's principal value of largest size. A coupling is the size of eQVzz/h, for the isotope's tabulated quadrupole moment Q (Stone, IAEA, INDC(NDS)-0833, 2021). A site's number counts its element's sites in the structure's order."], "caution": "Some of these results are doubtful; see the notes after them.", "structure": {"cell": {"a": 4.138, "b": 7.286, "c": 17.483}, "sites": [["Ag", "4c", 0, 0.0917, 0.25], ["Ag", "8f", 0, 0.1579, 0.606], ["S", "4c", 0, 0.7609, 0.25], ["S", "8f", 0, 0.4935, 0.5589]], "relaxed_in": "r²SCAN", "starting_structure": "a guess, made by putting other elements into another crystal's structure, and relaxing or resizing it with learned potentials"}, "values": {"sites": {"Ag1": {"Vzz_1e21_V_per_m2": 13.3, "asymmetry": 0.02}, "Ag2": {"Vzz_1e21_V_per_m2": -2.65, "asymmetry": 0.83}, "S1": {"Vzz_1e21_V_per_m2": -2.22, "asymmetry": 0.42, "Vzz_axis": "along c", "isotope": "33S", "quadrupole_coupling_size_MHz": 3.72, "highest_NQR_line_MHz": 1.91}, "S2": {"Vzz_1e21_V_per_m2": 19.8, "asymmetry": 0.08, "Vzz_axis": "along c (towards a neighbouring S)", "isotope": "33S", "quadrupole_coupling_size_MHz": 33.2, "highest_NQR_line_MHz": 16.6}}}, "ground_state": {"method": "r²SCAN", "program": "dft", "energy_above_hull_meV_per_atom": 37, "magnetic_order": "none"}, "notes_on_the_results": {"notes": ["At S1, a coarser mesh of k-points changes the gradient by 12%.", "By Löwdin's projections, S1's p orbital along the axis of Vzz holds 1.72 electrons, and the two across it 1.62 each on average; S2's p orbital along the axis of Vzz holds 1.09 electrons, and the two across it 1.70 each on average. These counts move charge from anions to cations, so they compare only between sites with like neighbours, and to about 0.03 electron. In our tests such counts followed large changes of a gradient, but not always those of about 10%.", "At Ag1 and Ag2, a coarser mesh of k-points may change the gradient by up to a quarter, or by 0.04 × 10²¹ V/m² where it is small.", "Where the asymmetry is near 1, Vzz's sign and axis say little."]}, "run_times": {"this_property": ["r²SCAN single point with electric field gradients, 2 runs (12 atoms): 6 s (432 k-points) and 9 s (768 k-points) on 16 vCPUs (AMD EPYC).", "r²SCAN single point (12 atoms, 432 k-points): 20 s on 16 vCPUs (Intel Xeon).", "Together these used 9.3 vCPU-minutes."]}}